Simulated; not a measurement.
{"formula": "BeGeAs2", "space_group": "I-42d", "property": "point defect", "of": {"defect": "Sb on Ge's site"}, "method": {"name": "HSE06 supercell at one k-point, with the atoms held where r²SCAN left them after a search in PBEsol, and corrected for its size", "program": "VASP 6.6.1, with our DFT code for the band gap and the permittivities, our DFT code for the step to the valence-band top, and pydefect 0.10.1 for the correction", "known_error": "Twenty donors' levels were 0.13 eV from measured ones on average, but the eight deeper than 0.1 eV were 0.3 off and the worst 1.2. Any check of this hybrid's levels against measurement, here or in the notes, used r²SCAN's step from the supercell's highest filled level to the valence-band top. None was repeated with the hybrid's own step, which is used here. That step is calculated in our DFT code, and is taken to be the same in VASP."}, "notes": ["Charges from +1 to −1 were calculated, in a supercell of 48 atoms whose images lie 10.1 Å apart. There, at one mean-value k-point, away from Γ, VASP relaxed nine defect structures with PBEsol, and then, with r²SCAN, the best at each charge that the defect held. A relaxation stops, often at its first step in the second functional, once it is predicted to gain under 4 meV more in the first or 8 meV in the second, and that gain is counted. One that runs out of steps may have up to 50 meV left. The size correction (after Kumagai and Oba) uses a static permittivity of 12.1 to 12.3 by axis.", "Only the nearest neighbours are listed, so longer bonds may be left out."], "caution": "Some of these results are doubtful; see the notes after them.", "values": {"host_band_gap_eV": 1.3, "stable_charges": [1, 0], "further_charges_may_be_stable": true, "transition_levels": [{"charges": "+1/0", "above_valence_band_eV": null, "below_conduction_band_eV": null}]}, "structure": {"cell": {"a": 5.4, "c": 10.849}, "sites": [["Be", "4a", 0, 0, 0], ["Ge", "4b", 0, 0, 0.5], ["As", "8d", 0.2217, 0.25, 0.125]], "relaxed_in": "r²SCAN", "starting_structure": "a calculated one from the Materials Project"}, "ground_state": {"method": "r²SCAN", "program": "our DFT code", "energy_above_hull_meV_per_atom": 0, "magnetic_order": "none"}, "notes_on_the_results": {"notes": ["VASP then ran HSE06 on three of the defect's structures and on the perfect cell, with the atoms held. Those are the states that were stable in r²SCAN or might become so, and the hybrid hasn't tested any other charge. The valence-band top is the perfect cell's highest level, moved by HSE06's own step from its k-point to the true top, and the gap of 1.3 eV is HSE06's by our DFT code. The step from the perfect cell's highest filled level to the valence-band top is 0.67 eV, by two HSE06 runs in our DFT code on r²SCAN's structures: the perfect supercell at its one k-point, and the crystal's own cell on a k-mesh. Having only one k-point shifts that level, usually downwards through the exact exchange, and counting the step from it cancels that error.", "A carrier is widely spread in the hybrid. In so small a cell its exchange with itself and the size correction then make its level too deep, so that isn't settled.", "A charge of −1 isn't counted, since its last carriers are probably the band's own, which only so small a cell holds near the defect.", "As the Fermi level rises through the gap, the defect's charge seems to go from +1 to 0, then −1. (+1/0) isn't settled, and came out 1.01 eV above the valence-band top and 0.28 eV below the conduction-band bottom. (0/−1) isn't settled, and came out 1.24 eV above the valence-band top and 0.06 eV below the conduction-band bottom.", "Counting from the valence-band top, the study from r²SCAN's energies, in the same gap, has (+1/0) at 1.08 eV.", "At a charge of +1, it has 4 As at 2.58 Å, where Ge had 4 As at 2.43 Å. At a charge of 0, with one unpaired electron and 52% of the atoms' spin on one Sb and four As, it has 4 As at 2.62 Å, where Ge had 4 As at 2.43 Å. At a charge of −1, it has 4 As at 2.65 Å, where Ge had 4 As at 2.43 Å.", "At a charge of 0 and −1 a carrier has a wide orbital, which in so small a cell gains up to 0.14 eV too much by exchange with itself, so it may be bound that much less.", "At a charge of −1 the extra electrons spread widely from each of the search's usual starting structures that settled in PBEsol, whose conduction band lies too low. So four distorted starting structures were relaxed again at a k-point where that band lies 0.44 eV higher. None gave a settled structure with those electrons localised in the gap. A DX centre isn't ruled out.", "The remaining notes are on the crystal's structure and ground state.", "At its size, the gap in r²SCAN is typically 20 to 40% too narrow, by our tests, and can be under half the real one."]}, "run_times": {"this_property": ["Our DFT code, r²SCAN single point (8 atoms, 75 k-points): 8 s on 4 vCPUs (AMD EPYC).", "Our DFT code, HSE06 single point with band energies (8 atoms, 5×5×5 k-mesh, bands at 4 k-points): 63 s on 16 vCPUs (AMD EPYC).", "Our DFT code, r²SCAN single point with band energies (8 atoms, 147 k-points, bands at 4 k-points): 8 s on 4 vCPUs (AMD EPYC).", "Our DFT code, r²SCAN DFPT Γ-point phonons, permittivity and Born charges with their ground state (8 atoms, 147 k-points, 8×8×8 k-mesh for the density and further k-points of its own for the field's response): 3.5 min on 4 vCPUs (Intel Xeon 6975P-C).", "pydefect, finite-size charge corrections, 11 runs: 2 to 3 s each on 4 vCPUs (Intel Xeon), summing to 23 s.", "Our DFT code, HSE06 single point of the perfect supercell for the step to the valence-band top (48 atoms, 1 k-point): 16 s on 16 vCPUs (Intel Xeon).", "Our DFT code, HSE06 single point with band edges for the step to the valence-band top (8 atoms, 125 k-points): 17 s on 16 vCPUs (Intel Xeon).", "Its runs, timed or not, include those on the perfect crystal, and the semilocal search for the defect's structures."]}}